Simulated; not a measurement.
{"formula": "TlAg2InCl6", "space_group": "R3", "property": "band gap", "method": {"name": "HSE06, without phonons or spin–orbit coupling, but for the values that name the coupling", "program": "dft", "known_error": "In our tests on 80 compounds of Cu or Ag, HSE06 missed the measured gap by 0.35 eV on average, and was usually too narrow."}, "notes": ["HSE06's band edges were sought on its k-mesh, at points where the ground state's bands lie at or near their edges, and where its own levels pointed to a narrower gap. So a place that symmetry doesn't fix is usually taken from those bands, and is only rough.", "The change that spin–orbit coupling makes to the gap is from HSE06 made self-consistent with it.", "In our tests on five halides of Tl or Pb, HSE06's gap with the coupling was 0.4 to 1.0 eV narrower than the measured one.", "Coordinates of k are in the reciprocal axes of the conventional cell."], "values": {"band_gap_eV": 3.49, "gap_type": "indirect", "valence_top_at": "zone-boundary point k = (0, 0.5, 1)", "conduction_bottom_at": "Γ", "least_direct_gap_eV": 3.58, "least_direct_gap_at": "near k = (0, 0, 0.17)", "band_gap_with_spin_orbit_eV": 3.46, "least_direct_gap_with_spin_orbit_eV": 3.55}, "structure": {"cell": {"a": 6.854, "c": 19.068}, "sites": [["Tl", "3a", 0, 0, 0], ["Ag", "3a", 0, 0, 0.1824], ["Ag", "3a", 0, 0, 0.7113], ["In", "3a", 0, 0, 0.5227], ["Cl", "9b", 0.0138, 0.3159, 0.4499], ["Cl", "9b", 0.0833, 0.7361, 0.2717]], "relaxed_in": "r²SCAN+rVV10", "starting_structure": "a calculated one from the Alexandria database"}, "ground_state": {"method": "r²SCAN+rVV10", "program": "dft", "energy_above_hull_meV_per_atom": 36, "band_gap_eV": 2.54, "band_gap_with_spin_orbit_eV": 2.51, "magnetic_order": "none"}, "run_times": {"this_property": ["HSE06 single point with band energies, 2 runs (10 atoms): 17 s (16 k-points, bands at 1 k-point) and 43 s (50 k-points, bands at 3 k-points) on 16 vCPUs (Intel Xeon).", "HSE06+SOC single point with band energies (10 atoms, 16 k-points, bands at 1 k-point): 2.0 min on 16 vCPUs (Intel Xeon).", "Together these used 47 vCPU-minutes."]}}